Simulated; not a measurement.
{"material": "amorphous Nb₆₇Ti₃₃ oxide", "family": "optical oxide films and glasses", "design": {"base": "Nb", "second": "Ti", "second_percent": 33, "third": null, "third_percent": 0, "fourth": null, "fourth_percent": 0}, "nominal_atomic_percent": {"Nb": 20.09, "O": 70.01, "Ti": 9.9}, "method": "One cell of this glass, which learned potentials quenched from the melt and DFT then relaxed. One cell's values scatter about the glass's. Springs kept the hot anions from pairing. So fast a quench leaves more disorder than a real glass has, and the composition may really crystallise or unmix. VASP then calculated the cells in r²SCAN+rVV10 at one k-point, without spin. A cell counts as relaxed if no force is over 0.15 eV/Å. A learned potential proposes how the ions follow a strain or a field, and directions in which it slides are pinned. That can leave one cell's modulus a fifth too high. The moduli are Voigt's averages, an upper bound. Neighbours are counted within 1.32 times the cation's usual distance to its three nearest anions, and their means are over the cations. The mean bond length averages each kind of bond's median. The formation energy is from the elements' crystals and molecules, whose runs had their own cutoff and k-meshes, with no correction. The electrons' responses are plain r²SCAN's. The spectrum is of independent electrons on a finer mesh, with the empty bands raised by HSE06's shift. Tauc's line is fitted where α is 30,000 to 200,000 per cm, and no gap is given where it ends well below the cells' lowest transitions. The index is at 633 nm, from ε∞ in a finite field, with that spectrum's dispersion.", "check_against_measurements": {"summary": "Against measurements on dense films and bulk glasses of oxides and oxynitrides, this method's mean error, and its root-mean-square error in a change, were: density 1% low and 5% (45 cases); Young's modulus 18% low and 21% (29 cases); index 1% high and 3% (34 cases); dielectric constant κ 3% low and 37% (76 cases); Tauc gap 13% low and 23% (31 cases, and 1 with no value). Over amorphous materials of all sorts, they were 1% high and 2% for 50 bond lengths, and 1% high and 13% for 53 coordination numbers. No formation energy or thermal conductivity was compared.", "properties": {"density": {"bar": "met", "least_change_taken_as_resolved": "12%"}, "Young's modulus": {"bar": "missed, with an error in a change of 21% (23% among films), against a bar of 11% and 64% for predicting no change", "least_change_taken_as_resolved": "26%"}, "refractive index": {"bar": "missed, with an error in a change of 4.1% among films, against a bar of 3.5% and 19% for predicting no change", "least_change_taken_as_resolved": "7%"}, "dielectric constant κ": {"bar": "missed, with an error in a change of 37% (45% among films), against a bar of 15% and 90% for predicting no change", "least_change_taken_as_resolved": "57%"}, "Tauc gap": {"bar": "missed, with an error in a change of 23%, against a bar of 9% and 39% for predicting no change", "least_change_taken_as_resolved": "26%"}, "mean bond length": {"bar": "missed, with an error in a change of 2.7% among films, against a bar of 2% and 22% for predicting no change", "least_change_taken_as_resolved": "4%"}, "mean coordination number": {"bar": "missed, with an error in a change of 13% (15% among films), against a bar of 10% and 69% for predicting no change", "least_change_taken_as_resolved": "17%"}}}, "atoms_in_the_cell": {"Nb": 20, "O": 70, "Ti": 10}, "density_g_per_cm3": 4.255, "youngs_modulus_gpa": 86.276, "mean_coordination": 5.467, "mean_bond_length_angstrom": 1.945, "formation_energy_ev_per_atom": -2.985, "static_dielectric_constant": 27.344, "refractive_index": 2.282, "tauc_gap_ev": 4.048, "bulk_modulus_gpa": 66.918, "shear_modulus_gpa": 33.567, "electronic_dielectric_constant": 4.914, "hse06_gap_between_levels_at_gamma_ev": 4.047, "failures": [], "structure_from_the_learned_potential": {"cubic_cell_side_angstrom": 11.045, "positions_angstrom": {"Nb": [[0.398, 8.558, 7.186], [8.18, 10.351, 7.432], [0.501, 4.31, 3.558], [7.8, 10.469, 3.844], [4.749, 6.288, 5.855], [7.435, 6.223, 3.528], [10.81, 2.786, 0.258], [1.538, 0.757, 6.04], [8.175, 3.855, 8.546], [9.274, 7.951, 0.373], [3.757, 9.34, 10.723], [2.418, 4.274, 6.722], [10.348, 7.652, 4.045], [5.262, 1.889, 0.66], [2.098, 1.302, 2.538], [6.591, 7.337, 8.94], [1.309, 11.038, 9.547], [4.425, 7.984, 2.615], [6.663, 9.887, 0.215], [8.486, 2.847, 2.564]], "O": [[7.396, 7.947, 10.747], [1.82, 4.675, 2.27], [3.075, 8.1, 9.559], [5.009, 6.429, 9.63], [9.925, 6.611, 10.38], [6.724, 3.517, 9.82], [7.364, 2.882, 4.891], [10.95, 8.841, 0.575], [1.397, 1.014, 8.017], [6.56, 3.861, 7.352], [4.133, 6.12, 1.976], [0.879, 10.954, 2.394], [3.167, 6.259, 7.03], [5.092, 1.586, 4.697], [6.3, 7.609, 2.993], [2.505, 5.67, 10.579], [4.971, 2.07, 7.271], [1.278, 2.497, 3.64], [9.676, 5.0, 8.151], [10.899, 1.19, 5.624], [7.036, 0.76, 10.699], [5.731, 7.222, 7.104], [2.606, 0.453, 4.413], [1.355, 4.764, 5.179], [2.181, 10.47, 0.247], [6.257, 10.101, 4.808], [1.497, 9.853, 6.423], [5.225, 8.594, 0.915], [10.942, 0.909, 10.485], [0.791, 7.067, 8.339], [8.613, 1.144, 3.515], [4.952, 10.962, 0.533], [7.536, 5.834, 8.865], [0.264, 4.278, 10.424], [3.308, 10.683, 9.188], [8.947, 7.378, 2.076], [6.702, 2.359, 1.799], [3.773, 4.333, 8.473], [7.699, 8.648, 8.108], [9.792, 9.232, 6.896], [8.353, 0.255, 5.772], [9.206, 9.288, 3.991], [6.452, 10.997, 7.825], [10.255, 3.672, 1.876], [9.2, 2.728, 9.806], [3.994, 10.814, 6.539], [7.829, 4.658, 2.534], [9.085, 0.279, 8.654], [1.465, 2.274, 0.942], [0.75, 8.402, 3.143], [5.54, 9.354, 9.671], [7.12, 10.182, 2.116], [2.418, 2.482, 6.278], [0.47, 9.578, 8.967], [8.69, 9.989, 11.011], [3.912, 1.558, 2.062], [4.13, 9.662, 3.359], [4.775, 1.733, 9.695], [4.352, 3.573, 0.533], [4.307, 4.323, 5.719], [2.855, 8.376, 1.319], [8.63, 6.826, 4.755], [0.227, 7.419, 5.626], [6.247, 5.526, 4.77], [4.07, 7.285, 4.498], [10.654, 5.937, 3.342], [8.863, 2.7, 7.106], [1.193, 4.494, 8.021], [9.783, 3.339, 4.211], [9.155, 1.746, 1.051]], "Ti": [[3.33, 6.267, 9.086], [5.721, 2.982, 5.702], [4.732, 0.393, 8.132], [9.038, 2.089, 5.463], [1.242, 9.315, 1.63], [4.495, 10.926, 4.791], [3.195, 4.935, 1.059], [8.838, 0.787, 10.449], [11.022, 5.592, 9.099], [5.236, 3.296, 8.734]]}}, "structure_relaxed_by_dft": {"cubic_cell_side_angstrom": 11.049, "positions_angstrom": {"Nb": [[0.42, 8.572, 7.193], [8.185, 10.344, 7.435], [0.482, 4.29, 3.555], [7.81, 10.476, 3.858], [4.776, 6.306, 5.858], [7.448, 6.24, 3.512], [10.806, 2.791, 0.246], [1.558, 0.766, 6.025], [8.177, 3.892, 8.566], [9.279, 7.931, 0.398], [3.754, 9.319, 10.736], [2.42, 4.283, 6.709], [10.345, 7.642, 4.071], [5.264, 1.886, 0.64], [2.111, 1.294, 2.517], [6.586, 7.362, 8.975], [1.326, 0.017, 9.565], [4.407, 7.991, 2.626], [6.662, 9.877, 0.236], [8.482, 2.845, 2.556]], "O": [[7.409, 7.936, 10.8], [1.79, 4.652, 2.221], [3.064, 8.103, 9.549], [4.994, 6.429, 9.614], [9.954, 6.584, 10.439], [6.705, 3.508, 9.821], [7.382, 2.897, 4.888], [10.923, 8.886, 0.571], [1.472, 0.987, 8.007], [6.557, 3.9, 7.35], [4.111, 6.123, 1.988], [0.882, 10.942, 2.417], [3.165, 6.261, 7.015], [5.1, 1.601, 4.702], [6.294, 7.612, 2.999], [2.5, 5.665, 10.561], [5.016, 2.072, 7.266], [1.305, 2.491, 3.633], [9.68, 5.048, 8.163], [10.903, 1.209, 5.643], [7.019, 0.761, 10.7], [5.749, 7.233, 7.127], [2.618, 0.45, 4.402], [1.37, 4.753, 5.153], [2.183, 10.471, 0.253], [6.26, 10.1, 4.805], [1.505, 9.855, 6.405], [5.215, 8.581, 0.924], [10.919, 0.932, 10.442], [0.811, 7.078, 8.365], [8.614, 1.147, 3.512], [4.952, 10.943, 0.504], [7.53, 5.837, 8.943], [0.308, 4.256, 10.417], [3.344, 10.671, 9.219], [8.935, 7.375, 2.117], [6.703, 2.34, 1.793], [3.753, 4.325, 8.458], [7.736, 8.635, 8.138], [9.824, 9.278, 6.918], [8.331, 0.271, 5.781], [9.202, 9.293, 4.035], [6.43, 10.951, 7.841], [10.233, 3.677, 1.86], [9.189, 2.78, 9.829], [3.985, 10.851, 6.529], [7.826, 4.65, 2.537], [9.049, 0.32, 8.642], [1.452, 2.223, 0.934], [0.733, 8.39, 3.148], [5.561, 9.277, 9.682], [7.148, 10.16, 2.103], [2.434, 2.479, 6.274], [0.511, 9.6, 8.968], [8.689, 9.986, 10.967], [3.932, 1.529, 2.039], [4.13, 9.693, 3.323], [4.758, 1.743, 9.692], [4.344, 3.574, 0.536], [4.315, 4.344, 5.726], [2.838, 8.366, 1.317], [8.624, 6.82, 4.774], [0.229, 7.416, 5.649], [6.243, 5.538, 4.761], [4.08, 7.322, 4.514], [10.658, 5.93, 3.353], [8.859, 2.737, 7.113], [1.19, 4.515, 8.003], [9.806, 3.334, 4.212], [9.15, 1.732, 1.042]], "Ti": [[3.314, 6.276, 9.064], [5.75, 3.022, 5.704], [4.732, 0.399, 8.131], [9.066, 2.087, 5.485], [1.22, 9.315, 1.637], [4.5, 10.954, 4.78], [3.182, 4.938, 1.054], [8.832, 0.762, 10.462], [11.041, 5.602, 9.115], [5.229, 3.309, 8.727]]}}, "run_times": ["melt and quench on the learned potential PET-MAD-S 1.6 (with VASP's single points, to correct its pressure), 6 runs (97 to 100 atoms): 3,934 to 12,431 s each on 4 vCPUs (AMD EPYC, Intel Xeon).", "r²SCAN+rVV10 relaxation in VASP, 6 runs (97 to 100 atoms): 605 to 1,493 s each on 16 vCPUs (AMD EPYC, Intel Xeon).", "r²SCAN response to a field in VASP, 4 runs (100 atoms): 1,758 to 3,675 s each on 16 vCPUs (AMD EPYC, Intel Xeon).", "r²SCAN+rVV10 force constants in VASP, 4 runs (100 atoms): 603 to 1,205 s each on 16 vCPUs (AMD EPYC, Intel Xeon).", "r²SCAN+rVV10 elastic constants in VASP, 6 runs (97 to 100 atoms): 1,129 to 1,944 s each on 16 vCPUs (AMD EPYC, Intel Xeon).", "HSE06 levels in VASP, 4 runs (100 atoms): 178 to 410 s each on 16 vCPUs (AMD EPYC, Intel Xeon).", "r²SCAN optical spectrum in VASP, 4 runs (100 atoms): 834 to 1,449 s each on 16 vCPUs (AMD EPYC, Intel Xeon).", "r²SCAN response to a field in VASP (again, by damped steps, as the Born charges had missed their sum rule) (100 atoms): 5,952 s on 16 vCPUs (AMD EPYC)."]}